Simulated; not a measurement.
{"formula": "Zr5Ir3", "space_group": "P6_3/mcm", "property": "Bader charges", "method": {"name": "r²SCAN, with Bader's analysis of the density", "program": "our DFT code", "known_error": "In our tests on over 100 crystals, our DFT code's and VASP's mean charges of an element differed by 0.01 e in the median, and by about 0.3 e at most, in perchlorates, where our DFT code's match a calculation with all the electrons."}, "notes": ["A Bader charge is not an oxidation state: in a salt it's usually smaller, and in an alloy it also counts how the atoms share the space.", "Our own script averages the atoms' charges, and gives any maximum of the density on a bond between two like atoms of a non-metal or metalloid to those atoms.", "Electrons between the atoms, as in an electride, count as an atom's unless the density has a maximum there.", "The values leave out spin–orbit coupling.", "The remaining notes are on the crystal's structure and ground state.", "A real form can lie above another if it is made at high pressure or temperature. DFT can also misrank two forms, as r²SCAN puts rutile above anatase, and hcp Co above bcc."], "structure": {"cell": {"a": 8.039, "c": 5.52}, "sites": [["Zr", "4d", "1/3", "2/3", 0], ["Zr", "6g", 0.2427, 0, 0.25], ["Ir", "6g", 0.6024, 0, 0.25]], "relaxed_in": "r²SCAN", "starting_structure": "a calculated one from the Materials Project"}, "values": {"mean_charges_e": {"Zr": 1.4, "Ir": -2.33}, "mean_basin_volumes_Å3": {"Zr": 15.0, "Ir": 26.5}}, "ground_state": {"method": "r²SCAN", "program": "our DFT code", "energy_above_hull_meV_per_atom": 10, "magnetic_order": "none"}, "notes_on_the_results": {"notes": ["The remaining notes are on the crystal's structure and ground state.", "The crystal lies 10 meV per atom above another structure of this formula, one from the Materials Project in space group P6_122."]}, "run_times": {"this_property": ["Our DFT code, r²SCAN single point with Bader charges (16 atoms, 324 k-points): 40 s on 4 vCPUs (AMD EPYC)."]}}